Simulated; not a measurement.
{"formula": "Ti3Nb2Ga2", "space_group": "R-3m", "property": "Bader charges", "method": {"name": "r²SCAN, with Bader's analysis of the density", "program": "our DFT code", "known_error": "In our tests on over 100 crystals, our DFT code's and VASP's mean charges of an element differed by 0.01 e in the median, and by about 0.3 e at most, in perchlorates, where our DFT code's match a calculation with all the electrons."}, "notes": ["A Bader charge is not an oxidation state: in a salt it's usually smaller, and in an alloy it also counts how the atoms share the space.", "Our own script averages the atoms' charges, and gives any maximum of the density on a bond between two like atoms of a non-metal or metalloid to those atoms.", "Electrons between the atoms, as in an electride, count as an atom's unless the density has a maximum there."], "structure": {"cell": {"a": 4.489, "c": 19.984}, "sites": [["Ti", "3a", 0, 0, 0], ["Ti", "6c", 0, 0, 0.4213], ["Nb", "6c", 0, 0, 0.1388], ["Ga", "6c", 0, 0, 0.2759]], "relaxed_in": "r²SCAN", "starting_structure": "a calculated one from the Alexandria database"}, "values": {"mean_charges_e": {"Ti": 1.04, "Nb": -0.27, "Ga": -1.29}, "mean_basin_volumes_Å3": {"Ti": 12.0, "Nb": 19.6, "Ga": 20.6}}, "ground_state": {"method": "r²SCAN", "program": "our DFT code", "energy_above_hull_meV_per_atom": 79, "magnetic_order": "none"}, "run_times": {"this_property": ["Our DFT code, r²SCAN single point with Bader charges (7 atoms, 864 k-points): 21 s on 4 vCPUs (AMD EPYC)."]}}